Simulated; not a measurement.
{"formula": "Mn2WO5", "space_group": "C2/c", "property": "band gap", "method": {"name": "HSE06, without phonons or spin–orbit coupling, but for the values that name the coupling", "program": "dft", "known_error": "In our tests on 44 magnetic insulators of 3d metals, HSE06 missed the measured gap, mostly an edge of absorption, by 0.7 eV on average, and was usually too wide."}, "notes": ["Excitations within a partly filled d shell can absorb light far below this gap.", "That is with the moments along c, and is only an estimate, since a magnet's band edges may be other states in the two methods.", "Coordinates of k are in the reciprocal axes of the conventional cell.", "The remaining notes are on the crystal's structure and ground state.", "r²SCAN+U can choose the wrong magnetic order, or give one to a crystal that really has none."], "structure": {"cell": {"a": 10.829, "b": 5.187, "c": 7.274, "beta": 111.72}, "sites": [["Mn", "8f", 0.1435, 0.4982, 0.2555], ["W", "4a", 0, 0, 0], ["O", "4e", 0, 0.8436, 0.25], ["O", "8f", 0.0801, 0.3092, 0.4614], ["O", "8f", 0.1698, 0.1469, 0.1366]], "relaxed_in": "r²SCAN+U (U = 1.7 eV on Mn and 3 eV on W)", "starting_structure": "a calculated one from the Alexandria database"}, "values": {"band_gap_eV": 2.58, "gap_type": "direct", "valence_top_at": "zone-boundary point k = (0.5, 0.5, 0)", "conduction_bottom_at": "zone-boundary point k = (0.5, 0.5, 0)", "least_direct_gap_eV": 2.58, "band_gap_with_spin_orbit_eV": 2.51, "sizes_of_the_largest_moments_within_atomic_spheres_μB": {"Mn": 4.09}}, "ground_state": {"method": "r²SCAN+U", "program": "dft", "energy_above_hull_meV_per_atom": 50, "band_gap_eV": 1.88, "band_gap_with_spin_orbit_eV": 1.81, "magnetic_order": "antiferromagnetic"}, "notes_on_the_results": {"notes": ["The gap with spin–orbit coupling is HSE06's, less the 0.07 eV that the coupling takes from the gap in r²SCAN+U on this structure."]}, "run_times": {"this_property": ["HSE06 single point with band energies (16 atoms, 36 k-points, bands at 3 k-points, spin-polarised): 41 s on 16 vCPUs (AMD EPYC)."]}}